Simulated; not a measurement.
{"formula": "Ca2NiCuSn4", "space_group": "Amm2", "property": "orbital make-up of the electronic states", "method": {"name": "r²SCAN, with Löwdin's projections of the states", "program": "our DFT code", "known_error": "In our tests on 61 crystals, our DFT code and VASP agreed within 0.05 eV on a centre and 1 point on a share nine times in ten, but another choice of orbitals often changes a share by 10 to 60% of itself, and typically moves a centre by 0.1 eV, or by 0.3 for an early metal's d and 0.7 for a metal's p."}, "notes": ["Our DFT code projects the states on free atoms' orbitals, made orthogonal by Löwdin's method, and our own script averages over energy, so counts and shares are approximate.", "A shell's centre is the mean energy of the middle 80% of its filled states, over all its element's atoms, and its marks are the means around their 10% and 90% points. Its count includes its share of the bonds, so a formally empty shell has one too.", "Energies are from the Fermi level, and states are counted down to −12 eV, or −17 for Sn 5s and Sn 5p. A shell may have gaps between its marks, so its centre is a mean and needn't be a level. Weight in a distant band can pull a mark far out, and the centre too.", "Densities of states are of both spins, and are converged to about 5%, except beside narrow peaks and in dips. Those at the Fermi level are averaged over about 0.1 eV, so beside a steep edge they take in its tail.", "The rest of the states lies in shells that aren't named, such as most elements' outer s, or in no orbital, as between the atoms. Most metals' empty p shells aren't projected on, so their neighbours' counts and shares take in part of that weight.", "The empty d shell of Ca is projected on for the shares, and not for the counts.", "The d shell of Ca is wide enough to take in part of the neighbours' states, so its weight at the Fermi level can be too high.", "These states are calculated without spin–orbit coupling, which would split Sn 5p."], "structure": {"cell": {"a": 4.422, "b": 4.426, "c": 19.127}, "sites": [["Ca", "2a", 0, 0, 0], ["Ca", "2b", 0.5, 0, 0.2218], ["Ni", "2a", 0, 0, 0.7902], ["Cu", "2b", 0.5, 0, 0.4398], ["Sn", "2a", 0, 0, 0.3609], ["Sn", "2a", 0, 0, 0.6607], ["Sn", "2b", 0.5, 0, 0.5711], ["Sn", "2b", 0.5, 0, 0.8591]], "relaxed_in": "r²SCAN", "starting_structure": "a calculated one from the Open Quantum Materials Database"}, "values": {"filled_shells": {"Ni 3d": {"electrons_per_atom": 9.0, "centre_eV": -1.8, "lower_mark_eV": -2.9, "upper_mark_eV": -0.9}, "Cu 3d": {"electrons_per_atom": 9.8, "centre_eV": -3.41, "lower_mark_eV": -4.0, "upper_mark_eV": -2.6}, "Sn 5s": {"electrons_per_atom": 1.5, "centre_eV": -7.6, "lower_mark_eV": -9.9, "upper_mark_eV": -2.9}, "Sn 5p": {"electrons_per_atom": 3.2, "centre_eV": -2.86, "lower_mark_eV": -6.7, "upper_mark_eV": -0.6}}, "states_at_the_fermi_level_per_eV_per_atom": 0.35, "mean_states_per_eV_per_atom_in_ranges_from_the_fermi_level": {"−1.5 to 0 eV": 0.63, "−0.3 to 0 eV": 0.41, "0 to 0.3 eV": 0.31, "0 to 1.5 eV": 0.28}, "shares_at_the_fermi_level_percent": {"Sn 5p": 48, "Ca 3d": 19, "Ni 3d": 15, "Sn 5s": 7, "Cu 3d": 4, "the rest": 7}, "states_at_the_fermi_level_per_eV_per_atom_of_its_element": {"Ca 3d": 0.26, "Ni 3d": 0.44, "Cu 3d": 0.12, "Sn 5s": 0.048, "Sn 5p": 0.34}}, "ground_state": {"method": "r²SCAN", "program": "our DFT code", "energy_above_hull_meV_per_atom": 16, "magnetic_order": "none"}, "notes_on_the_results": {"notes": ["Within 1.5 eV of the Fermi level the density of states, per eV and atom and averaged over about 0.1 eV, is highest (1.04) at the lower end of that range. Within 1.5 eV of the Fermi level it is lowest (0.24) at +0.95 eV."]}, "run_times": {"this_property": ["Our DFT code, r²SCAN single point with density of states, 2 runs (8 atoms, 8×8×8 k-mesh, 15×15×15 k-mesh for the density of states): 69 to 81 s each on 16 vCPUs (AMD EPYC).", "Of these, the runs added for the analysis of the shells (methods run: r²SCAN) used 22 vCPU-minutes.", "Of these, the runs added for the analysis of the Fermi level (methods run: r²SCAN) used 18 vCPU-minutes.", "A calculation may also rest on runs that weren't added for it."]}}